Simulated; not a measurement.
{"formula": "HfZrCN", "space_group": "R3m", "property": "plasma frequency and Fermi velocity", "method": {"name": "r²SCAN", "program": "The DFT code and BoltzTraP2 26.3.1", "known_error": "In our tests on 28 metals, its plasma frequencies missed the measured ones by 13% in the median and were mostly too high, most of all in the magnets Fe and FeSn, at 1.7 and 2.6 times the measured."}, "notes": ["BoltzTraP2 interpolated the bands from 396 irreducible k-points. The sums over the Fermi surface are at 300 K, without spin–orbit coupling. The plasma frequency is Drude's, unscreened. All electrons are taken to have one mean free path λ, which isn't calculated. Correlations that make electrons heavier are left out."], "structure": {"cell": {"a": 3.264, "c": 16.015}, "sites": [["Hf", "3a", 0, 0, 0], ["Zr", "3a", 0, 0, 0.4977], ["C", "3a", 0, 0, 0.7473], ["N", "3a", 0, 0, 0.2506]], "relaxed_in": "r²SCAN", "starting_structure": "a calculated one from the Materials Project"}, "values": {"plasma_frequency_eV": 6.54, "rms_fermi_velocity_1e5_m_per_s": 9.16, "resistivity_times_mean_free_path_1e-16_ohm_m2": 10.9, "lowest_plasma_frequency_eV": 6.41, "highest_plasma_frequency_eV": 6.61, "resistivity_times_mean_free_path_along_best_axis_1e-16_ohm_m2": 10.8, "resistivity_times_mean_free_path_along_worst_axis_1e-16_ohm_m2": 11.0}, "ground_state": {"method": "r²SCAN", "program": "dft", "energy_above_hull_meV_per_atom": 8, "magnetic_order": "none"}, "notes_on_the_results": {"notes": ["The plasma frequency is 6.61 eV in the ab plane and 6.41 along c, with a root mean square of 6.54. On their own k-mesh, these sums have 0.24 states per eV and atom at the Fermi level.", "The resistivity times λ is 10.8 × 10⁻¹⁶ Ω m² in the ab plane and 11.0 along c, with a harmonic mean of 10.9."]}, "run_times": {"this_property": ["r²SCAN single point with band energies, 3 runs (4 atoms, 864 k-points): from 11 s (bands at 144 k-points) to 15 s (bands at 320 k-points) on 4 vCPUs (AMD EPYC), summing to 40 s.", "BoltzTraP2, band interpolation and Boltzmann transport, 2 runs (4 atoms, 3 bands): 7 s (396 irreducible k-points) and 8 s (144 irreducible k-points) on 4 vCPUs (AMD EPYC).", "Together these used 3.7 vCPU-minutes."]}}